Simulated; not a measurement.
{"formula": "CaPt2Al3", "space_group": "C2/m", "property": "plasma frequency and Fermi velocity", "method": {"name": "r²SCAN", "program": "The DFT code and BoltzTraP2 26.3.1", "known_error": "In our tests on 28 metals, its plasma frequencies missed the measured ones by 13% in the median and were mostly too high, most of all in the magnets Fe and FeSn, at 1.7 and 2.6 times the measured."}, "notes": ["BoltzTraP2 interpolated the bands from 3838 irreducible k-points. The sums over the Fermi surface are at 300 K, without spin–orbit coupling. The plasma frequency is Drude's, unscreened. All electrons are taken to have one mean free path λ, which isn't calculated. Correlations that make electrons heavier are left out."], "structure": {"cell": {"a": 16.439, "b": 4.17, "c": 10.057, "beta": 107.8}, "sites": [["Ca", "2a", 0, 0, 0], ["Ca", "4i", 0.16, 0, 0.7076], ["Pt", "4i", 0.1943, 0, 0.1318], ["Pt", "4i", 0.3616, 0, 0.5473], ["Pt", "4i", 0.4704, 0, 0.2232], ["Al", "2d", 0, 0.5, 0.5], ["Al", "4i", 0.0411, 0, 0.3522], ["Al", "4i", 0.2142, 0, 0.3952], ["Al", "4i", 0.323, 0, 0.0324], ["Al", "4i", 0.3735, 0, 0.7963]], "relaxed_in": "r²SCAN", "starting_structure": "a calculated one from the Alexandria database"}, "values": {"plasma_frequency_eV": 4.12, "rms_fermi_velocity_1e5_m_per_s": 5.96, "resistivity_times_mean_free_path_1e-16_ohm_m2": 18.4, "lowest_plasma_frequency_eV": 2.68, "highest_plasma_frequency_eV": 5.44, "resistivity_times_mean_free_path_along_best_axis_1e-16_ohm_m2": 11.4, "resistivity_times_mean_free_path_along_worst_axis_1e-16_ohm_m2": 36.5}, "ground_state": {"method": "r²SCAN", "program": "dft", "energy_above_hull_meV_per_atom": 37, "magnetic_order": "none"}, "notes_on_the_results": {"notes": ["The plasma frequency is 5.44 eV along b, 3.77 at 17° from c and 2.68 at 17° from the normal to the bc plane, with a root mean square of 4.12. On their own k-mesh, these sums have 0.33 states per eV and atom at the Fermi level.", "The resistivity times λ is 11.4 × 10⁻¹⁶ Ω m² along b, 20.9 at 16° from c and 36.5 at 16° from the normal to the bc plane, with a harmonic mean of 18.4.", "The remaining notes are on the crystal's structure and ground state.", "Another structure of this formula, one built by analogy with a form of CaPd₂Al₃, in space group P6/mmm, lies 13 meV per atom below the crystal."]}, "run_times": {"this_property": ["r²SCAN single point with band energies, 14 runs (18 atoms, 144 k-points): from 19 s (bands at 80 k-points) to 64 s (bands at 767 k-points) on 16 vCPUs (AMD EPYC), summing to 10 min.", "BoltzTraP2, band interpolation and Boltzmann transport, 4 runs (18 atoms, 11 bands): from 4 s (80 irreducible k-points) to 20 s (1,564 irreducible k-points) on 4 vCPUs (AMD EPYC), summing to 37 s.", "BoltzTraP2, band interpolation and Boltzmann transport (18 atoms, 11 bands, 3,838 irreducible k-points): 47 s on 32 vCPUs (AMD EPYC).", "Together these used 3.1 vCPU-hours."]}}